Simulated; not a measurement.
{"formula": "C9H20Br4ClN", "space_group": "I-4", "property": "relaxed structure and formation energy", "method": {"name": "r²SCAN+rVV10", "program": "dft", "known_error": "On molecular and organic crystals with hydrogen in our tests, none with a Hubbard U, it put 14 formation energies 0.1 eV per atom below their measured enthalpies, and made volumes 5% too small, on average. Its competing phases and elements may have used any of our builds. Put on one zero, their energies agreed within 0.13 meV per atom in nine of ten, but about one magnetic run in fifty ended in another state."}, "notes": ["The hull is built from a list of measured and predicted phases of these elements, in the same method. Most of those were relaxed by a learned potential and then loosely by DFT, which in a few left the potential's cell as it was.", "The formation energy leaves out zero-point energy, which matters with so much hydrogen.", "The cohesive energy is relative to free atoms, and not to free molecules.", "An organic compound can lie far above the hull and still keep, since its bonds change only over high barriers.", "The groups are judged by their atoms' distances, and leave out bonds to metals.", "A label such as C1 counts that element's sites, in the structure's order.", "The formation energy is relative to graphite, H₂ molecules, N₂ molecules, solid Br₂ and Cl₂ molecules.", "Our list of phases has no other structure of this formula, so none was compared.", "In a crystal of molecules, the gap in r²SCAN+rVV10 was typically 35 to 45% narrower than by G₀W₀ in our tests."], "structure": {"cell": {"a": 7.938, "c": 12.092}, "sites": [["C", "2a", 0, 0, 0], ["C", "8g", 0.0189, 0.2258, 0.6504], ["C", "8g", 0.1111, 0.1121, 0.5703], ["H", "8g", 0.0297, 0.8008, 0.3864], ["H", "8g", 0.0575, 0.6792, 0.6088], ["H", "8g", 0.0595, 0.8436, 0.7088], ["H", "8g", 0.115, 0.2915, 0.6984], ["H", "8g", 0.183, 0.1878, 0.5122], ["N", "2b", 0, 0, 0.5], ["Br", "8g", 0.0127, 0.7991, 0.0947], ["Cl", "2c", 0, 0.5, 0.25]], "relaxed_in": "r²SCAN+rVV10", "before_relaxation": {"source": "a measured one from the Crystallography Open Database", "space_group": "I-4", "cell": {"a": 8.021, "c": 12.208}, "sites": [["C", "2a", 0, 0, 0], ["C", "8g", 0.0179, 0.2258, 0.6496], ["C", "8g", 0.1092, 0.1114, 0.5698], ["H", "8g", 0.0398, 0.8137, 0.3877], ["H", "8g", 0.0436, 0.6891, 0.6085], ["H", "8g", 0.0604, 0.8399, 0.6936], ["H", "8g", 0.0989, 0.2801, 0.698], ["H", "8g", 0.1779, 0.1813, 0.5206], ["N", "2b", 0, 0, 0.5], ["Br", "8g", 0.011, 0.802, 0.0931], ["Cl", "2c", 0, 0.5, 0.25]]}}, "values": {"formation_energy_eV_per_atom": -0.173, "energy_above_hull_meV_per_atom": 121, "cohesive_energy_eV_per_atom": 3.83, "band_gap_eV": 3.06, "gap_is_direct": false, "least_direct_gap_eV": 3.43, "density_g_per_cm3": 2.17, "volume_Å3_per_atom": 10.88, "magnetic_order": "none", "covalent_groups_of_non_metals_per_formula_unit": {"CBr4": 1, "C8H20N": 1}, "dimensions_of_bonding": 0, "is_polar": false, "nearest_neighbours_Å": {"C–H": 1.09, "C–N": 1.51, "C–Br": 1.97, "H–Cl": 2.91}, "neighbours": {"C1": "4 Br at 1.97 Å", "C2": "3 H at 1.09 Å and 1 C at 1.51 Å", "C3": "2 H at 1.09 Å (108° apart), 1 C at 1.51 Å and 1 N at 1.51 Å (C–C–N 115°)", "H1, H2, H3, H4 and H5": "1 C at 1.09 Å", "N": "4 C at 1.51 Å", "Br": "1 C at 1.97 Å", "Cl": "4 H at 2.91 Å"}, "lowest_mixture_of_other_formulas": [{"formula": "CH4", "space_group": "I-43m", "share_of_atoms": 0.429, "formation_energy_eV_per_atom": -0.258, "structure_is_from": "the Materials Project"}, {"formula": "HBr", "space_group": "Cmc2_1", "share_of_atoms": 0.171, "formation_energy_eV_per_atom": -0.264, "structure_is_from": "the Materials Project"}, {"formula": "NH4Br", "space_group": "P-43m", "share_of_atoms": 0.171, "formation_energy_eV_per_atom": -0.6, "structure_is_from": "the Materials Project"}, {"formula": "C", "share_of_atoms": 0.171}, {"formula": "HCl", "space_group": "Cmc2_1", "share_of_atoms": 0.057, "formation_energy_eV_per_atom": -0.632, "structure_is_from": "the Materials Project"}], "energy_above_that_mixture_meV_per_atom": 121}, "measured": ["Measured at 123 K: a = 8.021 Å and c = 12.208 Å (Journal of the American Chemical Society, 2003; COD 4114165). The relaxed volume is 3.0% smaller. In the measured cell, the relaxed fractional coordinates put every atom but H within 0.04 Å of its measured place, and every H within 0.19 Å. A measured place of H is often rough, above all where it was found with X-rays, which hardly see H and put it too near the atom that it is bonded to.", "Measured: volume 11.22 Å³/atom (123 K, diffraction)."], "notes_on_the_results": {"notes": ["DFT reaches this structure both by itself and after a learned potential has taken the relaxation's first steps. No distortion of lower symmetry was looked for, except any that an order of spins or orbitals brings, so the crystal may be unstable against one.", "The strongest bonds, judged by their lengths, form separate C₈H₂₀N and CBr₄ groups and single Cl atoms, and the shortest contact between those is H–H at 2.44 Å. That joins two of one kind of part, and not parts of different kinds. Between atoms other than H it is Br–Cl at 3.03 Å.", "No moments survive from a start with parallel spins.", "The band gap is indirect, from the zone-boundary point k = (0.5, 0.5, 0) to Γ. The least direct gap lies at a point near k = (0.17, 0.17, 0). Here k is in the reciprocal axes of the conventional cell."]}, "run_times": {"relaxation_and_ground_state": ["The learned potential PET-MAD, first guess at the structure, which DFT may not use (35 atoms): 13 s on 4 vCPUs (Intel Xeon).", "r²SCAN+rVV10 single point, 2 runs (35 atoms, 3×3×3 k-mesh, spin-polarised): 5 to 9 s each on 16 vCPUs (AMD EPYC).", "r²SCAN+rVV10 relaxation, 4 runs (35 atoms): from 9 s (16 k-points, 5 steps) to 13 s (3×3×3 k-mesh, 10 steps) on 16 vCPUs (AMD EPYC), summing to 42 s.", "r²SCAN+rVV10 single point with band energies, 2 runs (35 atoms, 3×3×3 k-mesh): 7 s (bands at 21 k-points) and 11 s (bands at 35 k-points) on 16 vCPUs (AMD EPYC).", "Together these used 21 vCPU-minutes."]}}